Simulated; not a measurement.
{"formula": "InSbS", "space_group": "Cm", "property": "orbital make-up of the electronic states", "method": {"name": "r²SCAN+rVV10, with Löwdin's projections of the states", "program": "our DFT code", "known_error": "In our tests on 61 crystals, our DFT code and VASP agreed within 0.05 eV on a centre and 1 point on a share nine times in ten, but another choice of orbitals often changes a share by 10 to 60% of itself, and typically moves a centre by 0.1 eV, or by 0.3 for an early metal's d and 0.7 for a metal's p."}, "notes": ["Our DFT code projects the states on free atoms' orbitals, made orthogonal by Löwdin's method, and our own script averages over energy, so counts and shares are approximate.", "A shell's centre is the mean energy of the middle 80% of its filled states, over all its element's atoms, and its marks are the means around their 10% and 90% points. Its count includes its share of the bonds, so a formally empty shell has one too.", "Energies are from the valence-band top, and states are counted down to −17 eV. A shell may have gaps between its marks, so its centre is a mean and needn't be a level. Weight in a distant band can pull a mark far out, and the centre too.", "The shares of the highest filled and the lowest empty state are means over any states that are degenerate with them. Those within 0.3 eV can differ, since a flatter band nearby can outweigh that state.", "The rest of the states lies in shells that aren't named, such as most elements' outer s, or in no orbital, as between the atoms.", "These states are calculated without spin–orbit coupling, which would split In 5p and Sb 5p.", "The remaining notes are on the crystal's structure and ground state.", "Without spin–orbit coupling, a narrow gap in r²SCAN+rVV10 of a compound of Sb, Te, Hg or Tl can be too wide as well as too narrow."], "caution": "The crystal's structure or ground state is in some doubt; see the notes after the results.", "structure": {"cell": {"a": 12.817, "b": 4.022, "c": 7.246, "beta": 116.95}, "sites": [["In", "2a", 0, 0, 0], ["In", "2a", 0.2284, 0, 0.6379], ["Sb", "2a", 0.2304, 0, 0.0294], ["Sb", "2a", 0.8893, 0, 0.2636], ["S", "2a", 0.4455, 0, 0.7499], ["S", "2a", 0.6428, 0, 0.4222]], "relaxed_in": "r²SCAN+rVV10", "starting_structure": "a calculated one from the Alexandria database"}, "values": {"filled_shells": {"In 5s": {"electrons_per_atom": 1.1, "centre_eV": -5.79, "lower_mark_eV": -11.5, "upper_mark_eV": -2.1}, "In 5p": {"electrons_per_atom": 1.6, "centre_eV": null, "lower_mark_eV": null, "upper_mark_eV": -1.3}, "Sb 5s": {"electrons_per_atom": 1.7, "centre_eV": -8.84, "lower_mark_eV": -11.1, "upper_mark_eV": -3.8}, "Sb 5p": {"electrons_per_atom": 3.2, "centre_eV": -2.54, "lower_mark_eV": -6.8, "upper_mark_eV": -0.9}, "S 3p": {"electrons_per_atom": 4.7, "centre_eV": -2.7, "lower_mark_eV": -5.4, "upper_mark_eV": -1.0}}, "shares_within_0.3_eV_of_the_valence_band_top_percent": {"S 3p": 40, "Sb 5p": 39, "In 5p": 8, "In 5s": 6, "Sb 5s": 4, "the rest": 3}, "shares_within_0.3_eV_of_the_conduction_band_bottom_percent": {"In 5s": 31, "Sb 5p": 22, "S 3p": 16, "Sb 5s": 10, "In 5p": 10, "the rest": 11}, "shares_of_the_highest_filled_state_percent": {"S 3p": 41, "Sb 5p": 38, "In 5p": 8, "In 5s": 5, "Sb 5s": 4, "the rest": 3}, "shares_of_the_lowest_empty_state_percent": {"In 5s": 30, "Sb 5p": 22, "S 3p": 15, "Sb 5s": 12, "In 5p": 9, "the rest": 13}}, "ground_state": {"method": "r²SCAN+rVV10", "program": "our DFT code", "energy_above_hull_meV_per_atom": 70, "magnetic_order": "none"}, "notes_on_the_results": {"notes": ["Part of In 5p lies far down, among the s bands, which pull its lower mark down to −12.5 eV, and can pull its centre too, which comes out at −5.13 eV, so neither is given as a value.", "The remaining notes are on the crystal's structure and ground state.", "The crystal lies 70 meV per atom above another structure of this formula, one from our own calculations in space group Pnma."]}, "run_times": {"this_property": ["Our DFT code, r²SCAN+rVV10 single point with density of states (6 atoms, 196 k-points, 2,025-point k-mesh for the density of states): 32 s on 16 vCPUs (AMD EPYC)."]}}